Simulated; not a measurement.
{"formula": "Mg6NiO8", "space_group": "Fm-3m", "property": "surface energy and band edges", "of": {"face": "(1 0 0)", "terminations": ["O, with Mg4O2 at 0.19 Å beneath it as cut", "Mg2NiO4, with O at 1.89 Å beneath it as cut"]}, "method": {"name": "r²SCAN+U (U = 2.4 eV on Ni) on a slab, with HSE06 for the band edges that are marked so", "program": "dft", "known_error": "In our tests on ten faces, ionisation energies were on average 0.4 eV off in HSE06 and 0.8 in r²SCAN, and up to 1.1 and 1.7 too low (MgO), and seven faces' affinities 0.3 and 0.4 eV off on average, and up to 0.9 and 1.2; the surface energy is untested. No slab in those tests had a U."}, "notes": ["The slab has no spin, so any moment that Ni would take up at the face is left out.", "The band edges are the crystal's own, and leave out the face's states in the gap, which either side may hold.", "The cut breaks 17.3 Mg–O (2.08 to 2.09 Å) and 2.9 Ni–O (1.89 Å) bonds per nm², for the two new faces together.", "The slab's two sides differ, so its energy and stress are their means, and any pair of numbers is in the order of the terminations.", "With a U, the d or f electrons at a face may have several states, and no other was sought.", "The slab is bare and stoichiometric. A learned potential (PET-OMat) chose its cut and starting positions, from which r²SCAN+U relaxed it, with its middle held. A reconstruction may have been missed.", "The remaining notes are on the crystal's structure and ground state.", "In a compound of low-spin Fe, Co or Ni without moments, the gap in r²SCAN+U can be too wide as well as too narrow."], "caution": "Some of these results are doubtful; see the notes after them.", "structure": {"cell": {"a": 8.327}, "sites": [["Mg", "24d", 0, 0.25, 0.25], ["Ni", "4a", 0, 0, 0], ["O", "8c", 0.25, 0.25, 0.25], ["O", "24e", 0.2275, 0, 0]], "relaxed_in": "r²SCAN+U (U = 2.4 eV on Ni)", "starting_structure": "a calculated one from the Alexandria database", "slab": {"atoms": 75, "thickness_A": 20.8, "surface_cell": {"a": 5.89, "b": 5.89, "gamma": 90.0}}}, "values": {"mean_surface_energy_J_per_m2": 1.18, "ionisation_energy_eV": [5.9, 6.32], "electron_affinity_eV": [3.85, 4.26], "ionisation_energy_hse06_eV": [6.58, 6.97], "electron_affinity_hse06_eV": [3.39, 3.78], "filled_surface_states_above_valence_top_eV": 0.25, "empty_surface_states_below_conduction_bottom_eV": 0.38, "mean_tensile_surface_stress_averaged_over_directions_N_per_m": 2.4, "outer_atoms_move_out_from_slab_middle_A": [{"O": 0.05}, {"Mg": 0.03, "Ni": -0.12, "O": -0.02}]}, "ground_state": {"method": "r²SCAN+U", "program": "dft", "energy_above_hull_meV_per_atom": 0, "magnetic_order": "none"}, "notes_on_the_results": {"notes": ["The band edges in HSE06 rest on its gap for the crystal, of 3.19 eV. If this gap lies between the filled and the empty d levels of Ni, HSE06 may overstate it, since in pyrite it sets such levels over 1 eV farther apart than GW does (Zhang and Jiang, 2021, Front. Chem. 9, 747972)."]}, "run_times": {"this_property": ["The learned potential PET-OMat, first guess at the structure, which DFT may not use (15 atoms): 7 s on 4 vCPUs (Intel Xeon).", "The learned potential PET-OMat, screening and relaxations of candidate slabs (at most 128 atoms, 7 faces): 2.0 min on 16 vCPUs (Intel Xeon).", "r²SCAN+U single point, 2 runs (75 atoms, 16 k-points, cell with vacuum): 27 to 29 s each on 16 vCPUs (AMD EPYC).", "r²SCAN+U single point, 3 runs: from 12 s (15 atoms, 96 k-points) to 44 s (45 atoms, 16 k-points, cell with vacuum) on 4 vCPUs (AMD EPYC), summing to 77 s.", "r²SCAN+U relaxation in a fixed cell, 2 runs (9 k-points, cell with vacuum, 5 steps): 15 s (45 atoms) and 19 s (75 atoms) on 16 vCPUs (AMD EPYC).", "r²SCAN+U single point with band energies (75 atoms, 16 k-points, bands at 17 k-points, cell with vacuum): 42 s on 16 vCPUs (AMD EPYC).", "r²SCAN+U single point with band energies (15 atoms, 4×4×4 k-mesh, bands at 1 k-point): 7 s on 4 vCPUs (AMD EPYC).", "HSE06 single point with band energies (15 atoms, 4×4×4 k-mesh, bands at 1 k-point): 13 s on 16 vCPUs (AMD EPYC).", "HSE06 single point (45 atoms, 9 k-points, cell with vacuum): 4.3 min on 16 vCPUs (Intel Xeon).", "Together these used 2.4 vCPU-hours."]}}